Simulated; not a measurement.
{"step": "C2H5* → CH3CH* + H*", "face": "Co(0001)", "about": "Part of a network of reactions for the thermal atomic layer deposition of Co on itself. The slab was cut from the crystal at rev-vdW-DF2's lattice (a = 2.478, c = 4.003 Å), and is 6.0 Å thick, with its lowest 50% of atoms held. It's a magnet in rev-vdW-DF2, with up to 1.7 μB on an atom, and the learned potentials that proposed its structures take no spin. In rev-vdW-DF2's tests of this slab with Cl, CO and an adatom, a finer k-mesh than the energies' moved an energy of adsorption by up to 0.02 eV (1.2%), a wider cell (where the site was the same) by 0.01 eV (0.7%), and more held layers by 0.02 eV (0.9%), where the percentages are of those energies' mean size. r²SCAN+rVV10 makes the clean slab a stronger magnet than rev-vdW-DF2 does (1.80 μB an atom against 1.67), and can stand apart on it: counted from CH₄ and H₂, it puts a C atom 0.67 eV higher, against at most 0.13 on the pure metals without spin.", "method": "Plane-wave PAW DFT in our DFT code. rev-vdW-DF2 made the structures and vibrations, from starts that learned potentials proposed, and r²SCAN+rVV10, optB88-vdW and RPBE are single points on those structures. optB88-vdW is close kin to rev-vdW-DF2, so their agreement shows little, and RPBE has no dispersion, so it binds large fragments too weakly. A star marks what is adsorbed. Each fragment is alone in its cell on a clean face, where a film that grows is crowded and rough. Energies are electronic, with no zero-point energy unless they say so. The slab is Co64, with its lowest 32 atoms held, in a cell of 0.85 nm² by 22.5 Å, with a dipole correction. Its k-mesh is 2×2 shifted for structures and 3×3 shifted for energies, which are extrapolated from a Gaussian smearing of 0.2 eV. Each energy had a search for lower electronic states. rev-vdW-DF2's also tested for a magnet, and the other methods have spin only where it found one. Wavenumbers are with the slab held still, so by the reduced mass the stretch of a bond to one of its atoms is too low, by up to about half where that atom is much the lighter. Reactants and products are each at their lowest found, and apart, from runs that aren't among those timed here. Atoms count as bonded within 1.22 times the sum of their covalent radii plus 0.1 Å, and hollows of different stacking aren't told apart.", "search": "The learned potential PET-MAD began 18 scans and 40 guesses with the bonds half made, and refined the lowest, which it also tried at 24 other places. Another learned potential climbed from 32 copies of the lowest tops. DFT tried 4 of the lowest paths, and a lower one may exist. Moves between sites and conformers are taken to be faster than the step. One calculator jumped between all these structures, which is the likely cause of any warning on its trajectory's energy.", "known_errors": ["Against 15 barriers of small molecules on Ru, Rh, Ir and NiAl, derived from measurements (three are those of functionals that match molecular beams, one of them RPBE), the mean absolute error was 0.41 eV (46% of the mean size) in rev-vdW-DF2, 0.50 (55%) in r²SCAN+rVV10, 0.35 (39%) in optB88-vdW and 0.16 (18%) in RPBE. On average rev-vdW-DF2 put the 7 from the gas 0.56 eV (77%) too low, the 5 splittings on the surface 0.29 eV (31%) too low and the 3 recombinations 0.28 eV (22%) too high. In rev-vdW-DF2, 29 differences between them of over 0.2 eV (0.87 on average) were 58% off, and 86% had the right sign. So rev-vdW-DF2 missed our pass mark (0.2 eV and 25%, with differences under 50% off and 85% right in sign). RPBE met it. Trends between faces are barely tested. No measured case had a halogen, a precursor or a large ligand, or was on Mo or a silicide.", "A random 162 steps were searched again on PET-MAD alone, about three times as hard and from another seed. In rev-vdW-DF2 its top was over 0.1 eV lower (about 14% of a typical barrier) in 24, and that much higher in 11. Only 10 of the lower ones were converged saddles that lead to the products, and those were at most 0.5 eV lower.", "As a test of the program alone, VASP made r²SCAN+rVV10 single points on the same structures for 1099 steps of smaller fragments without spin. Its barriers differed from our DFT code's by a mean 0.004 eV (0.6% of their mean size), and by at most 0.03."], "outcome": "The top is a saddle that was converged on DFT's forces, with a negative curvature along its mode. DFT relaxations from its two sides gave the structures before and after it. Those could stop at 0.05 eV/Å, so either may be a shelf and no true minimum.", "top_above_the_reactants_eV": {"rev-vdW-DF2": 0.42, "r²SCAN+rVV10": 0.72, "optB88-vdW": 0.45, "RPBE": 0.45, "range": "0.30 eV, 59% of their mean size (0.30 eV without RPBE)"}, "reaction_energy_eV": {"rev-vdW-DF2": -0.19, "r²SCAN+rVV10": 0.13, "optB88-vdW": -0.16, "RPBE": -0.16, "range": "0.32 eV, 200% of their mean size (0.32 eV without RPBE)", "signs": "differ"}, "rates": {"about": "By transition-state theory, at kT/h over the highest in free energy of the top and the two sides, with no tunnelling, diffusion or count of equivalent paths. Where two fragments meet, a constant is per site, and is to be multiplied by both coverages. The adsorbate's atoms vibrate harmonically on a rigid slab, with imaginary modes and those under 50 cm⁻¹ raised to that, which understates the entropy of what is loosely bound.", "°C": [200, 300, 400], "forward": {"rev-vdW-DF2_zero_point_change_to_the_top_eV": -0.12, "rev-vdW-DF2_prefactor_over_the_top_at_300_°C_per_s": "1.1e+13", "log10_rate_constant_per_s": {"rev-vdW-DF2": [9.7, 10.4, 10.8], "r²SCAN+rVV10": [6.6, 7.8, 8.6], "optB88-vdW": [9.5, 10.1, 10.6], "RPBE": [9.5, 10.2, 10.7], "range": [3.1, 2.6, 2.2], "range_without_RPBE": [3.1, 2.6, 2.2]}}, "backward": {"rev-vdW-DF2_zero_point_change_to_the_top_eV": -0.01, "rev-vdW-DF2_prefactor_over_the_top_at_300_°C_per_s": "1.0e+13", "log10_rate_constant_per_s": {"rev-vdW-DF2": [6.5, 7.7, 8.5], "r²SCAN+rVV10": [6.7, 7.9, 8.7], "optB88-vdW": [6.5, 7.7, 8.5], "RPBE": [6.5, 7.7, 8.5], "range": [0.2, 0.2, 0.2], "range_without_RPBE": [0.2, 0.2, 0.2]}}}, "in_rev-vdW-DF2": {"apart": {"C2H5*": "C to 3 Co; C to 1 Co", "CH3CH*": "C to 3 Co; H to 1 Co", "H*": "H to 3 Co"}, "along_the_path": {"before": {"eV_against_the_top_on_the_structures_mesh": -0.4, "parting_C1–H3_Å": 1.14, "bonded": "C to 3 Co"}, "top": {"eV_against_the_top_on_the_structures_mesh": 0.0, "parting_C1–H3_Å": 1.62, "bonded": "C to 3 Co; H to 1 Co (×2)"}, "after": {"eV_against_the_top_on_the_structures_mesh": -0.53, "parting_C1–H3_Å": 2.61, "bonded": "C to 3 Co; H to 1 Co; H to 3 Co"}}, "at_the_top": {"bonds_to_the_slab_Å": {"C1–Co(s)": [1.94, 2.02, 2.07], "H2–Co(s)": [1.74], "H3–Co(s)": [1.52]}, "own_bonds_Å": {"C1–H2": 1.17, "C1–C4": 1.53, "C4–H5": 1.1, "C4–H6": 1.1, "C4–H7": 1.1}, "bader_charge_e": -0.41, "bader_charges_e": {"C1": -0.41, "H2": -0.02, "H3": -0.07, "C4": 0.04, "H5": 0.02, "H6": 0.02, "H7": 0.01}, "work_function_eV": {"clean": 5.21, "with_it": 4.61}, "d_band_centre_of_the_bonded_atoms_when_clean_eV": -1.39, "moment_of_the_cell_μB": {"clean": 106.89, "with_it": 105.34}, "largest_move_of_a_slab_atom_Å": 0.08, "wavenumbers_cm-1": "799i 115 133 182 246 295 407 457 803 968 982 1010 1340 1396 1418 1423 1838 2197 2913 2975 3014", "structure_Å": "C1 0.00 0.00 1.45; H2 -0.90 -0.71 1.72; H3 1.15 -1.15 1.53; C4 0.28 0.68 2.80; H5 1.20 1.27 2.77; H6 -0.56 1.35 3.05; H7 0.37 -0.07 3.60; Co(s) -1.35 -0.69 0.04; Co(s) 1.18 -0.69 0.08; Co(s) -0.09 1.45 0.05"}}, "run_times": ["a search for a fragment's poses with the learned potential PET-MAD (71 atoms): 140 s on 16 vCPUs (AMD EPYC).", "a search for a step's saddles with the learned potential PET-MAD (71 atoms): 530 s on 16 vCPUs (Intel Xeon).", "rev-vdW-DF2 search for a saddle and its ends in our DFT code, with the learned potential PET-MAD choosing the steps, 2 runs (71 atoms): 702 to 1,648 s each on 16 vCPUs (Intel Xeon).", "rev-vdW-DF2 relaxation of a slab in our DFT code (64 atoms): 82 s on 16 vCPUs (Intel Xeon).", "rev-vdW-DF2 single point on a slab in our DFT code, with a search for lower electronic states, 3 runs (64 to 71 atoms): 138 to 294 s each on 16 vCPUs (AMD EPYC, Intel Xeon).", "r²SCAN+rVV10 single point on a slab in our DFT code, with a search for lower electronic states, 2 runs (64 to 71 atoms): 241 to 1,083 s each on 16 vCPUs (AMD EPYC, Intel Xeon).", "optB88-vdW single point on a slab in our DFT code, with a search for lower electronic states, 2 runs (64 to 71 atoms): 176 to 277 s each on 16 vCPUs (AMD EPYC, Intel Xeon).", "RPBE single point on a slab in our DFT code, with a search for lower electronic states, 2 runs (64 to 71 atoms): 124 to 244 s each on 16 vCPUs (AMD EPYC, Intel Xeon).", "searches for saddles and their ends with a learned potential, and not DFT (71 atoms): 5 s on one shared H100.", "rev-vdW-DF2 force constants of an adsorbate by finite differences in our DFT code, 2 runs (71 atoms): 506 to 680 s each on 16 vCPUs (AMD EPYC, Intel Xeon)."]}